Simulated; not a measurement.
{"formula": "Sr2CuTiSe5", "space_group": "Cmc2_1", "property": "electric field gradients and quadrupole couplings", "method": {"name": "r²SCAN", "program": "dft", "known_error": "In our tests on 74 crystals, 83 quadrupole couplings of various elements lay typically 10% from the measured ones, and within 25% four times in five, though small ones can be far off."}, "notes": ["The gradients are for atoms at rest. Vzz is the tensor's principal value of largest size. A coupling is the size of eQVzz/h, for the isotope's tabulated quadrupole moment Q (Stone, IAEA, INDC(NDS)-0833, 2021). A site's number counts its element's sites in the structure's order."], "caution": "Some of these results are doubtful; see the notes after them.", "values": {"sites": {"Sr1": {"Vzz_1e21_V_per_m2": 3.29, "asymmetry": 0.04, "isotope": "87Sr", "quadrupole_coupling_size_MHz": 24.2, "highest_NQR_line_MHz": 4.04}, "Sr2": {"Vzz_1e21_V_per_m2": 4.6, "asymmetry": 0.87, "isotope": "87Sr", "quadrupole_coupling_size_MHz": 33.9, "highest_NQR_line_MHz": 5.29}, "Cu": {"Vzz_1e21_V_per_m2": -1.91, "asymmetry": 0.86, "Vzz_axis": "at 43° to its shortest bond (to Se)", "isotope": "63Cu", "quadrupole_coupling_size_MHz": 10.1, "highest_NQR_line_MHz": 5.66}, "Ti": {"Vzz_1e21_V_per_m2": -3.61, "asymmetry": 0.18, "isotope": "49Ti", "quadrupole_coupling_size_MHz": 21.6, "highest_NQR_line_MHz": 4.61}, "Se1": {"Vzz_1e21_V_per_m2": -10.2, "asymmetry": 0.13}, "Se2": {"Vzz_1e21_V_per_m2": -12.0, "asymmetry": 0.44}, "Se3": {"Vzz_1e21_V_per_m2": -4.88, "asymmetry": 0.35}, "Se4": {"Vzz_1e21_V_per_m2": 8.22, "asymmetry": 0.01}, "Se5": {"Vzz_1e21_V_per_m2": 16.6, "asymmetry": 0.27}}}, "structure": {"cell": {"a": 3.925, "b": 18.046, "c": 12.389}, "sites": [["Sr", "4a", 0, 0.1227, 0], ["Sr", "4a", 0, 0.1192, 0.3694], ["Cu", "4a", 0, 0.4288, 0.1125], ["Ti", "4a", 0, 0.198, 0.6966], ["Se", "4a", 0, 0.0565, 0.7172], ["Se", "4a", 0, 0.2939, 0.3365], ["Se", "4a", 0, 0.3005, 0.0526], ["Se", "4a", 0, 0.3418, 0.6874], ["Se", "4a", 0, 0.4981, 0.9512]], "relaxed_in": "r²SCAN", "starting_structure": "a calculated one from the Alexandria database"}, "ground_state": {"method": "r²SCAN", "program": "dft", "energy_above_hull_meV_per_atom": 79, "magnetic_order": "none"}, "notes_on_the_results": {"notes": ["By Löwdin's projections, Cu's d orbitals hold 9.65 electrons, and dxy + dx²−y² − (dxz + dyz)/2 − dz² is −0.05, with z along the axis of Vzz. These counts move charge from anions to cations, so they compare only between sites with like neighbours, and to about 0.03 electron. A positive imbalance makes Vzz more positive, but uneven p orbitals, which aren't counted, often outweigh it.", "At Sr1, Sr2, Ti, Se1, Se2, Se3, Se4 and Se5, a coarser mesh of k-points may change the gradient by up to a quarter, or by 0.04 × 10²¹ V/m² where it is small.", "Where the asymmetry is near 1, Vzz's sign and axis say little."]}, "run_times": {"this_property": ["r²SCAN single point with electric field gradients, 2 runs (18 atoms): 36 s (240 k-points) and 2.0 min (540 k-points) on 16 vCPUs.", "r²SCAN single point (18 atoms, 240 k-points): 74 s on 16 vCPUs (Intel Xeon).", "Together these used 62 vCPU-minutes."]}}